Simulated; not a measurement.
{"formula": "Ti8GeBi2", "space_group": "C2/m", "property": "magnetic ground state among collinear orders", "method": {"name": "r²SCAN", "program": "dft", "known_error": "On metals with no moment on V to Ni or in an f shell in our tests, it told rightly whether a magnet has a net moment or is an antiferromagnet in 4 of 7, gave moments to 7 of 18 that have no magnetic order, and made weak magnets' moments several times too large. Its competing phases and elements may have used any of our builds. Put on one zero, their energies agreed within 0.13 meV per atom in nine of ten, but about one magnetic run in fifty ended in another state."}, "notes": ["The moments are spins alone, and a site's is that within a sphere whose radius is about 0.4 of its atom's shortest bond.", "A label such as Ti1 counts that element's sites, in the structure's order.", "The values with spin–orbit coupling rest on a further run, with no atom moved and the spins started along c. All the others leave it out.", "r²SCAN can give a metal moments that are too large, or that the real one lacks, and can choose the wrong order."], "caution": "Some of these results are doubtful; see the notes after them.", "values": {"magnetic_order": "ferrimagnetic", "kind_of_order_is_decided_in_this_method": true, "net_moment_μB_per_formula_unit": 0.99, "magnetisation_T": 0.058, "site_moments_μB": {"Ti1": [0.37, -0.55], "Ti2": [0.92, -0.92], "Ti3": [0.79, -0.61], "Ti4": [0.71, 0.07]}, "spin_polarisation_at_fermi_level_percent": -10, "with_spin_orbit": {"sizes_of_spin_moments_μB": {"Ti": {"from": 0.08, "to": 0.92}}, "net_spin_moment_μB_per_formula_unit": 1.06}, "without_it_on_the_same_k_points": {"sizes_of_spin_moments_μB": {"Ti": {"from": 0.08, "to": 0.92}}, "net_spin_moment_μB_per_formula_unit": 1.04}, "list_of_orders": [{"order": "the ground state's order (spins opposed in all of the Ti1–Ti1 pairs at 2.68 Å, all of the Ti1–Ti2 pairs at 2.74 Å and 1/3 of the Ti2–Ti3 pairs at 2.86 Å)", "energy_meV_per_magnetic_atom": -19.9}, {"order": "spins opposed in all of the Ti1–Ti1 pairs at 2.68 Å, all of the Ti1–Ti2 pairs at 2.74 Å, 1/3 of the Ti2–Ti3 pairs at 2.86 Å and all of the Ti4–Ti4 pairs at 2.87 Å", "energy_meV_per_magnetic_atom": -12.3}, {"order": "spins opposed in none of the Ti1–Ti1 pairs at 2.68 Å, all of the Ti1–Ti2 pairs at 2.74 Å, 1/3 of the Ti2–Ti3 pairs at 2.86 Å and none of the Ti4–Ti4 pairs at 2.87 Å", "energy_meV_per_magnetic_atom": -10.5}, {"order": "parallel spins", "energy_meV_per_magnetic_atom": 0}]}, "structure": {"cell": {"a": 15.948, "b": 4.774, "c": 5.251, "beta": 94.75}, "sites": [["Ti", "4i", 0.0852, 0, 0.5389], ["Ti", "4i", 0.1659, 0, 0.1079], ["Ti", "4i", 0.2655, 0, 0.6645], ["Ti", "4i", 0.4583, 0, 0.7462], ["Ge", "2a", 0, 0, 0], ["Bi", "4i", 0.3496, 0, 0.2084]], "relaxed_in": "r²SCAN", "starting_structure": "a calculated one from the Alexandria database"}, "ground_state": {"method": "r²SCAN", "program": "dft", "energy_above_hull_meV_per_atom": 80}, "notes_on_the_results": {"notes": ["By their coarse meshes of k-points, the list's energies can be several meV off.", "The polarisation is averaged over about 0.1 eV, and is negative since it favours the minority spin.", "Spins are opposed in all of the Ti1–Ti2 pairs at 2.69 Å and in none of the Ti2–Ti3 pairs at 2.85 Å.", "This is the lowest state found from 58 collinear starts. The list's distances and energies, per magnetic atom, are from rougher runs with fewer k-points, on the structure relaxed from parallel spins. With the two compared states relaxed and with the full k-points, this state lies 27 meV per magnetic atom below parallel spins. The list leaves out further states, from −10.0 up. The atoms that count as magnetic here are 3/4 of the Ti.", "In its magnetic order, a distortion shifts atoms by up to 0.01 Å, which is averaged out in the structure that is given."]}}